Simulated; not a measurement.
{"formula": "Ga2AlSb3", "space_group": "I-4m2", "property": "point defect", "of": {"defect": "interstitial Ga"}, "method": {"name": "HSE06 supercell at one k-point, with the atoms held where r²SCAN+rVV10 left them after a search in PBEsol, and corrected for its size", "program": "VASP 6.6.1, with our DFT code for the band gap and the permittivities, and pydefect 0.10.1 for the correction", "known_error": "This sort of defect wasn't checked systematically, but donors' levels deeper than 0.1 eV were 0.3 eV from measured ones on average, and anion vacancies' 0.5 eV."}, "notes": ["Charges from +3 to −1 were calculated, in a supercell of 54 atoms whose images lie 13.0 Å apart. There, at one mean-value k-point, away from Γ, VASP relaxed eleven defect structures with PBEsol, and then, with r²SCAN+rVV10, the best at each charge that the defect held. A relaxation stops, often at its first step in the second functional, once it is predicted to gain under 4 meV more in the first or 8 meV in the second, and that gain is counted. One that runs out of steps may have up to 50 meV left. The size correction (after Kumagai and Oba) uses a static permittivity of 14.3 to 14.4 by axis.", "Each charge's spin was chosen at a k-point that splits degenerate levels, and in PBEsol unless another came close there, so a higher one may be the true one. Only its likeliest places were calculated, so a lower one may have been missed. Only the nearest neighbours are listed, so longer bonds may be left out.", "The remaining notes are on the crystal's structure and ground state.", "Without spin–orbit coupling, a narrow gap in r²SCAN+rVV10 of a compound of Sb, Te, Hg or Tl can be too wide as well as too narrow.", "With spin–orbit coupling a gap in r²SCAN+rVV10 is usually too narrow, so it needn't be nearer the real one than the gap without."], "caution": "Some of these results are doubtful; see the notes after them.", "structure": {"cell": {"a": 4.329, "c": 18.37}, "sites": [["Ga", "4e", 0, 0, 0.3328], ["Al", "2a", 0, 0, 0], ["Sb", "2c", 0, 0.5, 0.25], ["Sb", "4f", 0, 0.5, 0.584]], "relaxed_in": "r²SCAN+rVV10", "starting_structure": "a guess, made by putting other elements into another crystal's structure, and relaxing or resizing it with learned potentials"}, "values": {"host_band_gap_eV": 1.18}, "ground_state": {"method": "r²SCAN+rVV10", "program": "our DFT code", "energy_above_hull_meV_per_atom": 3, "magnetic_order": "none"}, "notes_on_the_results": {"notes": ["VASP then ran HSE06 on three of the defect's structures and on the perfect cell, with the atoms held. Those are the states that were stable in r²SCAN or might become so, and the hybrid hasn't tested any other charge. The valence-band top is the perfect cell's highest level, moved by r²SCAN's step from its k-point to the true top, and the gap of 1.2 eV is HSE06's by our DFT code. These values leave out spin–orbit coupling, which narrows the ground state's gap by 0.21 eV.", "The study in r²SCAN has these doubts. At a charge of +1 the search missed a lower structure, that of the next charge, so its energy and levels aren't settled. That charge may be the lowest in mid-gap, so the energy there isn't settled. The hybrid ran only on its structures, so a level beside a charge of +1 isn't settled here either.", "As the Fermi level rises through the gap, the defect's charge seems to go from +1 to 0. (+1/0) isn't settled, and came out 1.17 eV above the valence-band top and 0.01 eV below the conduction-band bottom. No negative state was found to be stable in the gap.", "Counting from the valence-band top, the study from r²SCAN+rVV10's energies, in the same gap, has (+1/0) at 0.95 eV. Not all of that study's levels are settled.", "At a charge of +1, it has 4 Sb at 2.76 to 2.82 Å, 4 Al at 3.02 to 3.14 Å and 2 Ga at 3.12 Å. At a charge of 0, with one unpaired electron, it has 4 Ga at 2.68 to 2.76 Å and 6 Sb at 3.10 to 3.14 Å."]}, "run_times": {"this_property": ["Our DFT code, r²SCAN single point, 2 runs (6 atoms): 6 s (64 k-points) and 9 s (243 k-points) on 4 vCPUs (AMD EPYC).", "Our DFT code, r²SCAN single point with band energies, 3 runs (6 atoms, 147 k-points): from 7 s (bands at 4 k-points) to 14 s (bands at 92 k-points) on 4 vCPUs (AMD EPYC), summing to 29 s.", "Our DFT code, HSE06 single point with band energies (6 atoms, 147 k-points, bands at 3 k-points): 72 s on 16 vCPUs (AMD EPYC).", "Our DFT code, r²SCAN DFPT Γ-point phonons, permittivity and Born charges with their ground state (6 atoms, 147 k-points, 1,176-point k-mesh for the density and further k-points of its own for the field's response): 53 s on 16 vCPUs (AMD EPYC).", "pydefect, finite-size charge corrections, 14 runs: 2 s each on 4 vCPUs, summing to 28 s.", "Its runs, timed or not, include those on the perfect crystal, and the semilocal search for the defect's structures."]}}